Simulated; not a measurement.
{"formula": "Co2VSn", "space_group": "Fm-3m", "property": "Mössbauer parameters", "of": {"nucleus": "119Sn"}, "method": {"name": "r²SCAN", "program": "dft", "known_error": "In our tests its isomer shifts missed 27 measured ones by 0.12 mm/s on average, and its splittings were typically a quarter off, and too large for tin(II)."}, "notes": ["The parameters are for atoms at rest.", "The hyperfine field rests on the calculated magnetic order, leaves out its orbital and dipolar parts, and isn't given as a value. At Sb in Pd₂MnSb it was 15% too large (Phys. Rev. C 13, OSTI 7362589).", "The isomer shift is against CaSnO₃ or SnO₂, from the density at the nucleus by a straight line that is fitted to measured shifts. How well it ranks similar crystals hasn't been tested.", "The values leave out spin–orbit coupling.", "The remaining notes are on the crystal's structure and ground state.", "r²SCAN can give a metal moments that are too large, or that the real one lacks, and can choose the wrong order."], "structure": {"cell": {"a": 5.975}, "sites": [["Co", "8c", 0.25, 0.25, 0.25], ["V", "4a", 0, 0, 0], ["Sn", "4b", 0.5, 0.5, 0.5]], "relaxed_in": "r²SCAN", "starting_structure": "a measured one from the Crystallography Open Database"}, "values": {"sites": {"Sn": {"isomer_shift_mm_per_s": 1.12, "quadrupole_splitting_mm_per_s": 0, "contact_hyperfine_field_T": null}}}, "ground_state": {"method": "r²SCAN", "program": "dft", "energy_above_hull_meV_per_atom": 0, "magnetic_order": "ferromagnetic"}, "notes_on_the_results": {"notes": ["At Sn the calculation gives a contact hyperfine field of +7.5 T, counted as positive along the crystal's net spin moment.", "By Löwdin's projections, Sn's valence shell holds 1.34 s and 3.35 p electrons. These counts move charge from anions to cations, so they compare only between sites with like neighbours, and to about 0.03 electron. In a few test crystals an s electron was worth about +3.6 mm/s of shift, and a p electron −0.4."]}, "run_times": {"this_property": ["r²SCAN single point with electric field gradients (4 atoms, 27×27×27 k-mesh, spin-polarised): 54 s on 16 vCPUs (AMD EPYC).", "r²SCAN single point with electric field gradients (4 atoms, 19×19×19 k-mesh, spin-polarised): 23 s on 4 vCPUs (AMD EPYC).", "r²SCAN single point (4 atoms, 16×16×16 k-mesh, spin-polarised): 17 s on 4 vCPUs (AMD EPYC).", "Together these used 17 vCPU-minutes."]}}